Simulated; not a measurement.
{"step": "CH3CH(CH3)CH3* → CH3CH(CH2)CH3* + H*", "abbreviations": {"CH3CH(CH2)CH3": "isobutyl, C4H9"}, "face": "Ni₂Al₃(10-11)", "about": "Part of a network of reactions for the thermal atomic layer deposition of Ni2Al3 on itself. The slab was cut from the crystal at rev-vdW-DF2's lattice (a = 4.023, c = 4.895 Å), and is 8.5 Å thick, with its lowest 56% of atoms held and Al outermost. In rev-vdW-DF2 it had the lowest surface energy of 27 endings of 9 low-index faces that aren't polar, each in its smallest cell, at chemical potentials midway between those of the film's equilibria with its two neighbouring solids. In rev-vdW-DF2's tests of this slab with Cl, CO and an adatom, a finer k-mesh than the energies' moved an energy of adsorption by up to 0.01 eV (0.9%), a wider cell (where the site was the same) by 0.01 eV (0.9%), and more held layers by 0.04 eV (2.9%), where the percentages are of those energies' mean size.", "method": "Plane-wave PAW DFT in our DFT code. rev-vdW-DF2 made the structures and vibrations, from starts that learned potentials proposed, and r²SCAN+rVV10, optB88-vdW and RPBE are single points on those structures. optB88-vdW is close kin to rev-vdW-DF2, so their agreement shows little, and RPBE has no dispersion, so it binds large fragments too weakly. A star marks what is adsorbed. Each fragment is alone in its cell on a clean face, where a film that grows is crowded and rough. Energies are electronic, with no zero-point energy unless they say so. The slab is Al60Ni30, with its lowest 50 atoms held, in a cell of 1.21 nm² by 27.5 Å, with a dipole correction. Its k-mesh is 2×2 shifted for structures and 3×3 for energies, which are extrapolated from a Gaussian smearing of 0.2 eV. Each energy had a search for lower electronic states. rev-vdW-DF2's also tested for a magnet, and the other methods have spin only where it found one. Wavenumbers are with the slab held still, so by the reduced mass the stretch of a bond to one of its atoms is too low, by up to about half where that atom is much the lighter. Reactants and products are each at their lowest found, and apart, from runs that aren't among those timed here. Free molecules and solids were relaxed in rev-vdW-DF2 too, in cells and meshes of their own, and each method has one cutoff for them and the slab. Atoms count as bonded within 1.22 times the sum of their covalent radii plus 0.1 Å, and hollows of different stacking aren't told apart.", "search": "The learned potential PET-MAD began 18 scans and 40 guesses with the bonds half made, and refined the lowest, which it also tried at 24 other places. Another learned potential climbed from 32 copies of the lowest tops. DFT tried 4 of the lowest paths, and a lower one may exist. Moves between sites and conformers are taken to be faster than the step. One calculator jumped between all these structures, which is the likely cause of any warning on its trajectory's energy.", "known_errors": ["Against 15 barriers of small molecules on Ru, Rh, Ir and NiAl, derived from measurements (three are those of functionals that match molecular beams, one of them RPBE), the mean absolute error was 0.41 eV (46% of the mean size) in rev-vdW-DF2, 0.50 (55%) in r²SCAN+rVV10, 0.35 (39%) in optB88-vdW and 0.16 (18%) in RPBE. On average rev-vdW-DF2 put the 7 from the gas 0.56 eV (77%) too low, the 5 splittings on the surface 0.29 eV (31%) too low and the 3 recombinations 0.28 eV (22%) too high. In rev-vdW-DF2, 29 differences between them of over 0.2 eV (0.87 on average) were 58% off, and 86% had the right sign. So rev-vdW-DF2 missed our pass mark (0.2 eV and 25%, with differences under 50% off and 85% right in sign). RPBE met it. Trends between faces are barely tested. No measured case had a halogen, a precursor or a large ligand, or was on Mo or a silicide.", "A random 162 steps were searched again on PET-MAD alone, about three times as hard and from another seed. In rev-vdW-DF2 its top was over 0.1 eV lower (about 14% of a typical barrier) in 24, and that much higher in 11. Only 10 of the lower ones were converged saddles that lead to the products, and those were at most 0.5 eV lower.", "As a test of the program alone, VASP made r²SCAN+rVV10 single points on the same structures for 1099 steps of smaller fragments without spin. Its barriers differed from our DFT code's by a mean 0.004 eV (0.6% of their mean size), and by at most 0.03."], "outcome": "The top is a saddle that was converged on DFT's forces, with a negative curvature along its mode. DFT relaxations from its two sides gave the structures before and after it. Those could stop at 0.05 eV/Å, so either may be a shelf and no true minimum.", "top_above_the_reactants_eV": {"rev-vdW-DF2": 1.2, "r²SCAN+rVV10": 1.26, "optB88-vdW": 1.24, "RPBE": 1.3, "range": "0.10 eV, 8% of their mean size (0.06 eV without RPBE)"}, "top_above_the_free_molecule_eV": {"rev-vdW-DF2": 0.8, "r²SCAN+rVV10": 0.87, "optB88-vdW": 0.77, "RPBE": 1.45, "range": "0.68 eV, 70% of their mean size (0.10 eV without RPBE)", "signs": "agree"}, "reaction_energy_eV": {"rev-vdW-DF2": -0.37, "r²SCAN+rVV10": -0.43, "optB88-vdW": -0.42, "RPBE": -0.18, "range": "0.25 eV, 71% of their mean size (0.06 eV without RPBE)", "signs": "agree"}, "rates": {"about": "By transition-state theory, at kT/h over the highest in free energy of the top and the two sides, with no tunnelling, diffusion or count of equivalent paths. Where two fragments meet, a constant is per site, and is to be multiplied by both coverages. The adsorbate's atoms vibrate harmonically on a rigid slab, with imaginary modes and those under 50 cm⁻¹ raised to that, which understates the entropy of what is loosely bound.", "°C": [200, 300, 400], "forward": {"rev-vdW-DF2_zero_point_change_to_the_top_eV": -0.18, "rev-vdW-DF2_prefactor_over_the_top_at_300_°C_per_s": "7.9e+11", "log10_rate_constant_per_s": {"rev-vdW-DF2": [1.0, 2.9, 4.3], "r²SCAN+rVV10": [0.3, 2.3, 3.8], "optB88-vdW": [0.5, 2.5, 3.9], "RPBE": [-0.1, 2.0, 3.5], "range": [1.1, 0.9, 0.8], "range_without_RPBE": [0.7, 0.6, 0.5]}}, "backward": {"rev-vdW-DF2_zero_point_change_to_the_top_eV": -0.02, "rev-vdW-DF2_prefactor_over_the_top_at_300_°C_per_s": "8.6e+12", "log10_rate_constant_per_s": {"rev-vdW-DF2": [-3.6, -0.7, 1.4], "r²SCAN+rVV10": [-4.9, -1.8, 0.4], "optB88-vdW": [-4.6, -1.5, 0.6], "RPBE": [-2.6, 0.1, 2.1], "range": [2.3, 1.9, 1.7], "range_without_RPBE": [1.3, 1.1, 1.0]}}, "from_the_gas": {"about": "Of an ideal gas that is trapped at every collision, and then either leaves or takes this step, on 15 sites a nm².", "collisions_per_site_and_s_at_10_Pa": [11000.0, 9600.0, 8900.0], "log10_chance_per_collision": {"rev-vdW-DF2": [-10.3, -9.0, -8.0], "r²SCAN+rVV10": [-11.1, -9.6, -8.5], "optB88-vdW": [-10.0, -8.7, -7.8], "RPBE": [-17.2, -14.7, -12.8], "range": [7.2, 6.0, 5.0], "range_without_RPBE": [1.1, 0.9, 0.7]}}}, "in_rev-vdW-DF2": {"apart": {"CH3CH(CH3)CH3*": "no bond to the slab", "CH3CH(CH2)CH3*": "C to 1 Al", "H*": "H to 1 Al"}, "along_the_path": {"before": {"eV_against_the_top_on_the_structures_mesh": -1.19, "parting_C1–H4_Å": 1.11, "bonded": "no bond to the slab"}, "top": {"eV_against_the_top_on_the_structures_mesh": 0.0, "parting_C1–H4_Å": 1.53, "bonded": "C to 1 Al; H to 2 Al"}, "after": {"eV_against_the_top_on_the_structures_mesh": -1.35, "parting_C1–H4_Å": 3.16, "bonded": "C to 1 Al; H to 1 Al"}}, "at_the_top": {"bonds_to_the_slab_Å": {"C1–Al(s)": [2.22], "H4–Al(s)": [1.93, 1.95]}, "own_bonds_Å": {"C1–C5": 1.53, "C5–C7": 1.53, "C5–C11": 1.53}, "bader_charge_e": -0.77, "bader_charges_e": {"C1": -0.44, "C5": 0.09, "C7": 0.02, "C11": 0.02}, "work_function_eV": {"clean": 3.87, "with_it": 3.75}, "largest_move_of_a_slab_atom_Å": 0.41, "wavenumbers_cm-1": "1307i 31 39 46 135 161 200 223 267 376 395 472 623 770 825 894 920 939 989 1057 1107 1143 1165 1209 1289 1304 1344 1363 1385 1425 1432 1445 1450 2772 2847 2924 2929 2944 2979 2992 2999 3001", "structure_Å": "C1 0.00 0.00 2.42; H2 -1.11 -0.05 2.32; H3 0.20 0.98 2.89; H4 1.21 0.24 1.52; C5 0.46 -1.17 3.29; H6 0.31 -2.11 2.72; C7 1.94 -1.08 3.67; H8 2.15 -0.15 4.22; H9 2.59 -1.09 2.79; H10 2.23 -1.93 4.31; C11 -0.42 -1.26 4.55; H12 -0.32 -0.35 5.16; H13 -0.12 -2.12 5.17; H14 -1.48 -1.39 4.28; Al(s) -0.14 -0.19 0.22; Al(s) 2.59 0.55 0.17"}}, "notes": ["In RPBE the reactant lies above the free molecule at this structure, so that method's rates here mean little.", "No barrier was sought between the gas and its adsorbed state."], "run_times": ["a search for a fragment's poses with the learned potential PET-MAD (104 atoms): 606 s on 16 vCPUs (AMD EPYC).", "a search for a step's saddles with the learned potential PET-MAD (104 atoms): 796 s on 16 vCPUs (AMD EPYC).", "rev-vdW-DF2 search for a saddle and its ends in our DFT code, with the learned potential PET-MAD choosing the steps, 2 runs (104 atoms): 504 to 1,012 s each on 16 vCPUs (AMD EPYC).", "rev-vdW-DF2 relaxation of a slab in our DFT code (90 atoms): 31 s on 16 vCPUs (AMD EPYC).", "rev-vdW-DF2 single point on a slab in our DFT code, with a search for lower electronic states, 3 runs (90 to 104 atoms): 22 to 645 s each on 16 vCPUs (AMD EPYC, Intel Xeon).", "r²SCAN+rVV10 single point on a slab in our DFT code, with a search for lower electronic states, 2 runs (90 to 104 atoms): 162 to 209 s each on 16 vCPUs (AMD EPYC, Intel Xeon).", "optB88-vdW single point on a slab in our DFT code, with a search for lower electronic states, 2 runs (90 to 104 atoms): 43 to 123 s each on 16 vCPUs (AMD EPYC, Intel Xeon).", "RPBE single point on a slab in our DFT code, with a search for lower electronic states, 2 runs (90 to 104 atoms): 43 to 205 s each on 16 vCPUs (AMD EPYC, Intel Xeon).", "searches for saddles and their ends with a learned potential, and not DFT (104 atoms): 24 s on one shared H100.", "rev-vdW-DF2 force constants of an adsorbate by finite differences in our DFT code, 3 runs (104 atoms): 466 to 1,917 s each on 16 vCPUs (AMD EPYC, Intel Xeon)."]}